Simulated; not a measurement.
{"reaction": "SiH2Cl2 → SiHCl + HCl", "what": "Reductive elimination of H–Cl from dichlorosilane (DCS), in the gas", "about": "Each species is calculated as one uncharged molecule in vacuum, in its lowest form found, whatever its form in a real solid, liquid or vapour. Molecules are chosen to fill series, and some have never been made.", "series": ["Reductive elimination of H–X from SiH2X2, in the gas"], "method": {"program": "The DFT code, in Gaussian basis sets, with all electrons and scalar relativity (X2C).", "structures": "Shapes, conformers and spins were searched with the learned potential OrbMol-v2. The lowest few of each spin were then relaxed in PBE0-D3(BJ), which also gave the harmonic vibrations. That used x2c-TZVPPall on C and H, and the energies' basis on other atoms.", "energies": "Single points on those structures, each with a search for lower electronic states, in x2c-TZVPPall (quadruple zeta from K on) with added diffuse functions, and with no counterpoise correction. Open shells are unrestricted, and so is a singlet where that lowers it. Each species has the spin that is lowest in ωB97M-V, which is the main method. ωB97M(2) is a double hybrid.", "CCSD(T)": "On restricted Hartree–Fock orbitals, in x2c-TZVPPall, plus MP2's change on going to x2c-QZVPPall with added diffuse functions. Hf to Hg instead have cc-pwCVTZ-PP and cc-pwCVQZ-PP, with core potentials. The valence is correlated, with any shells just under it, and the rest is frozen. It isn't extrapolated to a complete basis.", "thermal_terms": "An ideal gas at 1 bar, of rigid rotors with PBE0-D3(BJ)'s unscaled harmonic vibrations. The entropy of modes under about 100 cm⁻¹ is damped by Grimme's formula. Only one conformer counts, so entropies and free energies of floppy molecules are rough. All the methods share these terms, and the spin–orbit shift.", "charges_and_bond_orders": "Intrinsic charges and spin populations come from the DFT code's own form of intrinsic atomic orbitals, and bond orders are Wiberg–Mayer indices in similar orbitals.", "spin_orbit_coupling": "Only degenerate radicals' first-order lowering is counted, from their PBE0 orbitals, or for a free atom from the DFT code's built-in PBE atom."}, "check_against_measurements": "On 16 measured enthalpies of reductive elimination (of H2, CH4, SiH4 or a halogen, mostly from groups 13 and 14), ωB97M-V is off by a mean of 11 kJ/mol (3.7%), and passes the marks that were set beforehand. Its changes between like molecules are 14% off, and 16 of the 16 clear ones have the right sign. The other methods' mean errors are PBE0-D3(BJ) 2.6% on 17, r²SCAN-D4 5.1% on 17, ωB97M(2) 2.3%, CCSD(T) 2.1% on 17. Cases that the two ωB97M functionals were probably fitted to don't count for those.", "check_of_the_search": "Of 139 random reactions that were searched again, with 2.5 times the effort and other random starts, 0 of 263 species and 2 of 32 saddles came out over 4 kJ/mol lower. The largest fall in a barrier was 41 kJ/mol (13%). The reaction enthalpies moved by a mean of 0.1 kJ/mol (0.04%). That leaves out 1 whose repeat hadn't ended.", "products_less_reactants": {"enthalpy_at_298_K_kJ_per_mol": {"ωB97M-V": 273.1, "PBE0-D3(BJ)": 285.8, "r²SCAN-D4": 296.5, "ωB97M(2)": 277.6, "CCSD(T)": 276.2}, "agreement": "The 5 values agree on its sign. They span 23 kJ/mol, or 9% of ωB97M-V's.", "its_parts_kJ_per_mol": {"ωB97M-V electronic energy": 282.8, "spin–orbit shift": 0.0, "PBE0-D3(BJ) zero-point energy": -15.6, "heating to 298 K": 5.9}, "PBE0-D3(BJ)_entropy_at_298_K_J_per_mol_K": 151, "ωB97M-V_Gibbs_energy_at_1_bar_kJ_per_mol": {"298 K": 228, "500 K": 197, "700 K": 167}, "D3(BJ)_dispersion's_part_of_PBE0's_value_kJ_per_mol": 5.5}, "barrier": {"path": "One step, in the reactant's spin, in which a hydrogen moves from the centre to the ligand, which leaves. No other mechanism was searched, and one may be faster.", "search": "It's the lowest found in 16 tries with the learned potential OrbMol-v2, refined in PBE0-D3(BJ). It was followed downhill to both sides in PBE0-D3(BJ) too.", "check_against_measurements": "This reaction counts as unchecked, as the check had too few cases like it. A check on 9 measured activation energies (of β-hydride elimination from alkyls of B, Al and Ga, and of the decay of SiH4, Si2H6 and GeH4) missed its marks, as only 5 gave a saddle in PBE0. With ωB97M-V added for such saddles, 9 of the same cases give one, and ωB97M-V is off by a mean of 10 kJ/mol (6.3%), and most on Si2H6, whose saddle lies under its products. Its changes between like molecules are 83% off, and too few are clear for a verdict.", "from_the_separate_reactants_to_the_saddle_without_tunnelling": {"enthalpy_at_298_K_kJ_per_mol": {"ωB97M-V": 295.3, "PBE0-D3(BJ)": 280.7, "r²SCAN-D4": 278.3, "ωB97M(2)": 303.0, "CCSD(T)": 299.2}, "agreement": "The 5 values agree on its sign. They span 25 kJ/mol, or 8% of ωB97M-V's.", "its_parts_kJ_per_mol": {"ωB97M-V electronic energy": 308.1, "spin–orbit shift": 0.0, "PBE0-D3(BJ) zero-point energy": -13.8, "heating to 298 K": 1.0}, "PBE0-D3(BJ)_entropy_at_298_K_J_per_mol_K": 21, "ωB97M-V_Gibbs_energy_at_1_bar_kJ_per_mol": {"298 K": 289, "500 K": 285, "700 K": 281}, "D3(BJ)_dispersion's_part_of_PBE0's_value_kJ_per_mol": -0.2}, "saddle_in_PBE0-D3(BJ)": {"imaginary_wavenumber_cm⁻¹": 678, "breaking": [{"bond": "Si–H", "length_Å": 1.716, "order": 0.48}, {"bond": "Si–Cl", "length_Å": 2.564, "order": 0.57}], "forming": [{"bond": "Cl–H", "length_Å": 1.491, "order": 0.47}], "moving_hydrogen's_intrinsic_charge_e": 0.14, "centre's_intrinsic_charge_e": 0.5, "atoms_Å": "Si 0.000 0.000 0.000; H 0.382 -1.150 -0.880; H -0.890 1.255 -0.758; Cl -0.849 -0.947 1.616; Cl -2.015 0.586 -1.473"}}, "rates": {"method": "Transition-state theory for this one path, with no tunnelling or recrossing. It's capped where the step or its reverse would outrun the collisions of hard spheres 5 Å across. It's the forward rate alone, in the high-pressure limit, so a small molecule at a reactor's pressure can be far slower, and a surface far faster. The rates aren't checked against measurements, and an error of 10 kJ/mol changes one 8-fold at 300 °C. The methods share their entropies, whose error can be tenfold too, and isn't in the spread.", "200 °C": {"log10_of_the_rate_per_s": {"ωB97M-V": -18.5, "PBE0-D3(BJ)": -16.9, "r²SCAN-D4": -16.7, "ωB97M(2)": -19.4, "CCSD(T)": -19.0}, "spread_across_methods_in_powers_of_ten": 2.7, "in_ωB97M-V": {"set_by": "the saddle", "ΔH_kJ_per_mol": 295, "log10_of_the_prefactor_of_exp(−ΔH/RT)_per_s": 14.1}}, "300 °C": {"log10_of_the_rate_per_s": {"ωB97M-V": -12.8, "PBE0-D3(BJ)": -11.4, "r²SCAN-D4": -11.2, "ωB97M(2)": -13.5, "CCSD(T)": -13.1}, "spread_across_methods_in_powers_of_ten": 2.3, "in_ωB97M-V": {"set_by": "the saddle", "ΔH_kJ_per_mol": 295, "log10_of_the_prefactor_of_exp(−ΔH/RT)_per_s": 14.1}}, "400 °C": {"log10_of_the_rate_per_s": {"ωB97M-V": -8.7, "PBE0-D3(BJ)": -7.6, "r²SCAN-D4": -7.4, "ωB97M(2)": -9.3, "CCSD(T)": -9.0}, "spread_across_methods_in_powers_of_ten": 1.9, "in_ωB97M-V": {"set_by": "the saddle", "ΔH_kJ_per_mol": 295, "log10_of_the_prefactor_of_exp(−ΔH/RT)_per_s": 14.2}}}, "species": [{"species": "SiH2Cl2", "name": "dichlorosilane (DCS)", "formula": "H2Cl2Si", "spin": "singlet", "starts_relaxed": {"by the learned potential": 16, "by DFT, until clearly higher": 3}, "in_PBE0-D3(BJ)": {"bonds_to_the_centre": [{"ligand": "H", "count": 2, "distances_Å": {"Si–H": 1.474}, "bond_order": 0.9, "relaxed_force_constant_N_per_m": 296, "ligand's_intrinsic_charge_e": -0.12}, {"ligand": "Cl", "count": 2, "distances_Å": {"Si–Cl": 2.041}, "bond_order": 0.91, "relaxed_force_constant_N_per_m": 292, "ligand's_intrinsic_charge_e": -0.32}], "angles_degrees": {"Cl–Si–Cl": [110], "Cl–Si–H": [108, 109], "H–Si–H": [113]}, "centre's_charge_e": {"intrinsic": 0.88, "Bader": 2.83}, "dipole_moment_D": 1.18, "highest_filled_level_eV": -9.12, "orbital_gap_eV": 8.76, "zero_point_energy_kJ_per_mol": 53.5, "entropy_at_298_K_J_per_mol_K": 287, "strongest_harmonic_infrared_bands_[cm⁻¹,km/mol]": [[588, 163], [864, 216], [947, 95], [2267, 59], [2282, 73]], "atoms_Å": "Si 0.000 0.000 0.000; H 1.049 -0.837 -0.610; H 0.405 1.410 0.145; Cl -0.426 -0.746 1.852; Cl -1.660 -0.078 -1.185"}}, {"species": "SiHCl", "name": "chlorohydridosilicon", "formula": "HClSi", "spin": "singlet", "spins_tried": ["singlet", "triplet"], "starts_relaxed": {"by the learned potential": 14, "by DFT, until clearly higher": 6}, "in_PBE0-D3(BJ)": {"bonds_to_the_centre": [{"ligand": "H", "count": 1, "distances_Å": {"Si–H": 1.529}, "bond_order": 0.96, "relaxed_force_constant_N_per_m": 231, "ligand's_intrinsic_charge_e": -0.13}, {"ligand": "Cl", "count": 1, "distances_Å": {"Si–Cl": 2.079}, "bond_order": 1.1, "relaxed_force_constant_N_per_m": 252, "ligand's_intrinsic_charge_e": -0.29}], "angles_degrees": {"Cl–Si–H": [95]}, "centre's_charge_e": {"intrinsic": 0.42, "Bader": 1.43}, "dipole_moment_D": 0.99, "highest_filled_level_eV": -7.02, "orbital_gap_eV": 4.02, "zero_point_energy_kJ_per_mol": 20.0, "entropy_at_298_K_J_per_mol_K": 251, "strongest_harmonic_infrared_bands_[cm⁻¹,km/mol]": [[521, 101], [808, 45], [2012, 273]], "atoms_Å": "Si 0.000 0.000 0.000; H -1.353 -0.697 0.141; Cl 0.801 -1.442 -1.264"}}, {"species": "HCl", "name": "hydrogen chloride", "formula": "HCl", "smiles": "Cl", "spin": "singlet"}], "run_times": ["search over shapes, conformers and spins, with the learned potential OrbMol-v2, 3 runs (2 to 5 atoms): 9 to 15 s each on 4 vCPUs (AMD EPYC).", "PBE0-D3(BJ) relaxations and vibrations, in the DFT code, 3 runs (2 to 5 atoms): 4 to 43 s each on 4 vCPUs (AMD EPYC).", "single points in four functionals, with PBE0's charges and bond orders, in the DFT code, 4 runs (2 to 5 atoms): 8 to 17 s each on 4 vCPUs (AMD EPYC).", "CCSD(T) in a triple-zeta basis, and MP2 in a quadruple-zeta one, in the DFT code, 2 runs (5 atoms): 6 s each on 8 vCPUs (AMD EPYC).", "CCSD(T) in a triple-zeta basis, and MP2 in a quadruple-zeta one, in the DFT code, 2 runs (2 to 3 atoms): 3 to 4 s each on 4 vCPUs (AMD EPYC).", "search for the saddle point, with the learned potential OrbMol-v2 (5 atoms): 45 s on 4 vCPUs (AMD EPYC).", "PBE0-D3(BJ) saddle search and vibrations, in the DFT code (5 atoms): 46 s on 4 vCPUs (AMD EPYC)."]}